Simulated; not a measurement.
{"formula": "RbBa2Os3O12", "space_group": "R-3m", "property": "Bader charges", "method": {"name": "r²SCAN, with Bader's analysis of the density", "program": "our DFT code", "known_error": "In our tests on over 100 crystals, our DFT code's and VASP's mean charges of an element differed by 0.01 e in the median, and by about 0.3 e at most, in perchlorates, where our DFT code's match a calculation with all the electrons."}, "notes": ["Sites are numbered by element in the order of the structure's list, and are given only where an element's atoms differ by 0.05 e or more.", "A Bader charge is not an oxidation state: in a salt it's usually smaller, and in an alloy it also counts how the atoms share the space.", "Our own script averages the atoms' charges, and gives any maximum of the density on a bond between two like atoms of a non-metal or metalloid to those atoms.", "Electrons between the atoms, as in an electride, count as an atom's unless the density has a maximum there.", "The values leave out spin–orbit coupling.", "The remaining notes are on the crystal's structure and ground state.", "Without a U, r²SCAN can turn an insulating oxide or halide with moments into a metal.", "r²SCAN can give a metal moments that are too large, or that the real one lacks, and can choose the wrong order."], "caution": "The crystal's structure or ground state is in some doubt; see the notes after the results.", "values": {"mean_charges_e": {"Rb": 0.87, "Ba": 1.68, "Os": 2.63, "O": -1.01}, "charges_of_unlike_sites_e": {"O1": -0.94, "O2": -1.08}, "mean_basin_volumes_Å3": {"Rb": 20.3, "Ba": 25.3, "Os": 9.9, "O": 13.2}}, "structure": {"cell": {"a": 7.26, "c": 17.006}, "sites": [["Rb", "3a", 0, 0, 0], ["Ba", "6c", 0, 0, 0.3938], ["Os", "9d", 0.5, 0, 0.5], ["O", "18h", 0.1271, 0.8729, 0.733], ["O", "18h", 0.1361, 0.8639, 0.1437]], "relaxed_in": "r²SCAN", "starting_structure": "a calculated one from the Alexandria database"}, "ground_state": {"method": "r²SCAN", "program": "our DFT code", "energy_above_hull_meV_per_atom": 28, "magnetic_order": "ferromagnetic", "kind_of_order_is_decided_in_this_method": false}, "notes_on_the_results": {"notes": ["The remaining notes are on the crystal's structure and ground state.", "The magnetic order is undecided, since a rougher run with opposed spins, which are slight within the atomic spheres, ended near or below parallel spins and wasn't followed up."]}, "run_times": {"this_property": ["Our DFT code, r²SCAN single point with Bader charges (18 atoms, 7×7×7 k-mesh, spin-polarised): 51 s on 16 vCPUs (Intel Xeon)."]}}